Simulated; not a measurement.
{"formula": "NiRuSe4", "space_group": "P2_1/c", "property": "Mössbauer parameters", "of": {"nucleus": "99Ru"}, "method": {"name": "r²SCAN", "program": "dft", "known_error": "In our tests its isomer shifts missed 11 measured ones by 0.06 mm/s on average, of a range of 1.9."}, "notes": ["The parameters are for atoms at rest. Velocities are for the γ ray of 89.4 keV. The coupling is eQVzz, for the excited level's tabulated quadrupole moment Q of +231 mb (Stone, IAEA, INDC(NDS)-0833, 2021).", "The hyperfine field rests on the calculated magnetic order, leaves out its orbital and dipolar parts, which can be as large, and isn't given as a value. In our tests on two oxides, with parallel spins, it was 0.9 and 2.9 times the measured one.", "The isomer shift is against Ru metal, from the density at the nucleus by a straight line that is fitted to the measured shifts of 11 sites. Four of those are complex ions, which we calculated in salts of our own choice. We haven't compared this nucleus's calculated couplings with measured ones.", "The gradients are those of the magnetic state, whose order, uneven filling of the orbitals or slight distortion can give a site a gradient or an asymmetry that the structure's symmetry forbids.", "The remaining notes are on the crystal's structure and ground state.", "r²SCAN's large moments can open a gap in a chalcogenide or pnictide of Fe, Co or Ni that is really a metal, as FeSe is, though a real gap may also be over twice as wide.", "r²SCAN can choose the wrong magnetic order, or give one to a crystal that really has none."], "values": {"sites": {"Ru": {"isomer_shift_mm_per_s": -0.56, "quadrupole_coupling_mm_per_s": -0.33, "Vzz_1e21_V_per_m2": -4.3, "asymmetry": 0.28, "Vzz_axis": "at 52° to its shortest bond (to Se)", "contact_hyperfine_field_T": null}}}, "structure": {"cell": {"a": 6.002, "b": 6.006, "c": 6.004, "beta": 90.21}, "sites": [["Ni", "2a", 0, 0, 0], ["Ru", "2d", 0.5, 0, 0.5], ["Se", "4e", 0.1194, 0.115, 0.3866], ["Se", "4e", 0.3871, 0.6204, 0.3789]], "relaxed_in": "r²SCAN", "starting_structure": "a calculated one, made by putting other elements into a structure from the Materials Project or the Crystallography Open Database and relaxing it with the learned potential PET-OMat"}, "ground_state": {"method": "r²SCAN", "program": "dft", "energy_above_hull_meV_per_atom": 8, "magnetic_order": "antiferromagnetic"}, "notes_on_the_results": {"notes": ["At Ru the calculation gives a contact hyperfine field of size 0.3 T.", "By Löwdin's projections, Ru's d orbitals hold 7.38 electrons, and dxy + dx²−y² − (dxz + dyz)/2 − dz² is −0.17, with z along the axis of Vzz. These counts move charge from anions to cations, so they compare only between sites with like neighbours, and to about 0.03 electron. A positive imbalance makes Vzz more positive, but uneven p orbitals, which aren't counted, often outweigh it."]}, "run_times": {"this_property": ["r²SCAN single point with electric field gradients (12 atoms, 180 k-points, spin-polarised): 51 s on 16 vCPUs (AMD EPYC).", "r²SCAN single point (12 atoms, 180 k-points, spin-polarised): 61 s on 16 vCPUs (AMD EPYC).", "Together these used 30 vCPU-minutes."]}}